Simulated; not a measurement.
{"formula": "Pd2Pt5Zn2", "space_group": "C2/m", "property": "relaxed structure and formation energy", "method": {"name": "r²SCAN", "program": "our DFT code", "known_error": "On alloys and other crystals with few anions or none in our tests, it missed measured formation enthalpies by 0.05 eV per atom and volumes by 1.5% on average. Its competing phases and elements may have used any of our builds. Put on one zero, their energies agreed within 0.13 meV per atom in nine of ten, but about one magnetic run in fifty ended in another state."}, "notes": ["A learned potential took the relaxation's first steps, and DFT finished it. No distortion of lower symmetry was looked for, except any that an order of spins or orbitals brings, so the crystal may be unstable against one.", "The values with spin–orbit coupling rest on a further run, with no atom moved. All the others leave it out. In our tests on six compounds, our DFT code and VASP differed by 0.01 eV per atom on average in the coupling's effect on the formation energy.", "The hull is built from a list of measured and predicted phases of these elements, in the same method. Most of those were relaxed by a learned potential and then loosely by DFT, which in a few left the potential's cell as it was.", "In our tests the cohesive energies of 22 transition metals missed by 0.4 eV per atom on average, and a compound carries its elements' errors in proportion.", "The states at the Fermi level are averaged over about 0.1 eV.", "A label such as Pt1 counts that element's sites, in the structure's order.", "The formation energy is relative to fcc Pd (ferromagnetic in r²SCAN, unlike the real metal; the moments lower that metal by about 10 meV per Pd atom), fcc Pt and hcp Zn.", "Our list of phases has no other structure of this formula, so none was compared."], "structure": {"cell": {"a": 8.642, "b": 3.921, "c": 8.198, "beta": 106.76}, "sites": [["Pd", "4i", 0.3312, 0, 0.4396], ["Pt", "2a", 0, 0, 0], ["Pt", "4i", 0, 0, 0.6685], ["Pt", "4i", 0.3301, 0, 0.7896], ["Zn", "4i", 0.3401, 0, 0.118]], "relaxed_in": "r²SCAN", "before_relaxation": {"source": "a calculated one from the Alexandria database", "space_group": "C2/m", "cell": {"a": 8.705, "b": 3.968, "c": 8.26, "beta": 106.52}, "sites": [["Pd", "4i", 0.3313, 0, 0.4398], ["Pt", "2a", 0, 0, 0], ["Pt", "4i", 0.0002, 0, 0.6679], ["Pt", "4i", 0.3311, 0, 0.7889], ["Zn", "4i", 0.3394, 0, 0.1175]]}}, "values": {"formation_energy_eV_per_atom": -0.31, "energy_above_hull_meV_per_atom": 30, "cohesive_energy_eV_per_atom": 4.7, "band_gap_eV": 0.0, "states_at_fermi_level_per_eV_per_atom": 0.82, "unenhanced_sommerfeld_coefficient_mJ_per_K2_per_mol_of_atoms": 1.92, "density_g_per_cm3": 16.47, "volume_Å3_per_atom": 14.78, "magnetic_order": "none", "formation_energy_with_spin_orbit_eV_per_atom": -0.295, "band_gap_with_spin_orbit_eV": 0.0, "states_at_fermi_level_with_spin_orbit_per_eV_per_atom": 0.84, "dimensions_of_bonding": 3, "is_polar": false, "nearest_neighbours_Å": {"Pd–Zn": 2.66, "Pt–Zn": 2.67, "Pt–Pt": 2.72}, "neighbours": {"Pd": "1 Zn at 2.66 Å, 8 Pt at 2.74 to 2.87 Å and 3 Pd (2 at 2.76 and 1 at 2.80 Å) [cuboctahedron]", "Pt1": "6 Pt (2 at 2.72 and 4 at 2.74 Å) and 6 Zn (4 at 2.73 and 2 at 2.82 Å) [cuboctahedron]", "Pt2": "5 Pt at 2.72 to 2.80 Å, 2 Zn at 2.72 Å and 5 Pd (3 at 2.74 and 2 at 2.81 Å) [cuboctahedron]", "Pt3": "4 Zn (1 at 2.67, 2 at 2.69 and 1 at 2.73 Å), 5 Pt (3 at 2.74 and 2 at 2.80 Å) and 3 Pd (2 at 2.79 and 1 at 2.87 Å) [cuboctahedron]", "Zn": "1 Pd at 2.66 Å, 9 Pt at 2.67 to 2.82 Å and 2 Zn at 2.88 Å [cuboctahedron]"}, "lowest_mixture_of_other_formulas": [{"formula": "PdPt12Zn3", "space_group": "P4/mmm", "share_of_atoms": 0.593, "formation_energy_eV_per_atom": -0.296, "structure_is_from": "Alexandria"}, {"formula": "Pd2Zn", "space_group": "Pnma", "share_of_atoms": 0.259, "formation_energy_eV_per_atom": -0.48, "structure_is_from": "the Materials Project"}, {"formula": "PdPt9Zn2", "space_group": "P4/mmm", "share_of_atoms": 0.148, "formation_energy_eV_per_atom": -0.273, "structure_is_from": "Alexandria"}], "energy_above_that_mixture_meV_per_atom": 30}, "notes_on_the_results": {"notes": ["No lower state came from starting with parallel or opposed spins."]}, "run_times": {"relaxation_and_ground_state": ["The learned potential PET-MAD, first guess at the structure, which DFT may not use (9 atoms): 10 s on 4 vCPUs (AMD EPYC).", "Our DFT code, r²SCAN single point, 7 runs (9 atoms): from 20 s (72 k-points, spin-polarised) to 42 s (240 k-points, spin-polarised, light settings) on 4 vCPUs (AMD EPYC), summing to 3.3 min.", "Our DFT code, r²SCAN single point, 5 runs: from 12 s (9 atoms, 675 k-points) to 26 s (18 atoms, 120 k-points, spin-polarised, light settings) on 16 vCPUs (AMD EPYC), summing to 94 s.", "Our DFT code, r²SCAN relaxation, 2 runs (9 atoms): 13 s (300 k-points, 5 steps) and 20 s (675 k-points, 4 steps) on 16 vCPUs (AMD EPYC).", "Our DFT code, r²SCAN single point with band energies (9 atoms, 320 k-points, bands at 432 k-points): 17 s on 16 vCPUs (AMD EPYC).", "Our DFT code, r²SCAN single point with density of states (9 atoms, 144 k-points, 1,152-point k-mesh for the density of states): 15 s on 16 vCPUs (AMD EPYC).", "Our DFT code, r²SCAN+SOC single point with density of states (9 atoms, 144 k-points, 1,152-point k-mesh for the density of states): 38 s on 16 vCPUs (AMD EPYC).", "Together these used 66 vCPU-minutes."]}}